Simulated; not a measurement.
{"formula": "LiGaVO4", "space_group": "C2/m", "property": "electric field gradients and quadrupole couplings", "method": {"name": "r²SCAN+U (U = 1 eV on V)", "program": "dft", "known_error": "In our tests on 74 crystals, none a known magnet or with a U, 83 quadrupole couplings lay typically 10% from the measured ones, but small ones can be far off, and in four salts with nearly degenerate d orbitals Fe's Mössbauer splittings were mostly 1.6 to 3 times too large."}, "notes": ["The gradients are for atoms at rest. Vzz is the tensor's principal value of largest size. A coupling is the size of eQVzz/h, for the isotope's tabulated quadrupole moment Q (Stone, IAEA, INDC(NDS)-0833, 2021). A site's number counts its element's sites in the structure's order.", "The gradients are those of the magnetic state, whose order, uneven filling of the orbitals or slight distortion can give a site a gradient or an asymmetry that the structure's symmetry forbids. Where it makes a site's atoms differ, the largest is given. An NQR line leaves out the hyperfine field of that order, which would split it.", "The remaining notes are on the crystal's structure and ground state.", "r²SCAN+U can choose the wrong magnetic order, or give one to a crystal that really has none.", "A U can give moments to a compound with one d electron that really has none, as it does the metal SrVO₃, and VO₂, whose ions really pair."], "caution": "Some of these results are doubtful; see the notes after them.", "values": {"sites": {"Li": {"Vzz_1e21_V_per_m2": -0.024, "asymmetry": 0.42, "isotope": "7Li", "quadrupole_coupling_size_MHz": 0.023, "highest_NQR_line_MHz": 0.012}, "Ga": {"Vzz_1e21_V_per_m2": -4.99, "asymmetry": 0.41, "Vzz_axis": "at 13° to its shortest bond (to O)", "isotope": "69Ga", "quadrupole_coupling_size_MHz": 20.6, "highest_NQR_line_MHz": 10.6}, "V1": {"Vzz_1e21_V_per_m2": 8.7, "asymmetry": 0.19, "isotope": "51V", "quadrupole_coupling_size_MHz": 10.9, "highest_NQR_line_MHz": 2.33}, "V2": {"Vzz_1e21_V_per_m2": 4.71, "asymmetry": 0.51, "isotope": "51V", "quadrupole_coupling_size_MHz": 5.92, "highest_NQR_line_MHz": 1.24}, "O1": {"Vzz_1e21_V_per_m2": -2.31, "asymmetry": 0.6, "isotope": "17O", "quadrupole_coupling_size_MHz": 1.43, "highest_NQR_line_MHz": 0.404}, "O2": {"Vzz_1e21_V_per_m2": -2.72, "asymmetry": 0.31, "isotope": "17O", "quadrupole_coupling_size_MHz": 1.68, "highest_NQR_line_MHz": 0.496}, "O3": {"Vzz_1e21_V_per_m2": -1.66, "asymmetry": 0.83, "isotope": "17O", "quadrupole_coupling_size_MHz": 1.03, "highest_NQR_line_MHz": 0.28}}}, "structure": {"cell": {"a": 10.131, "b": 5.852, "c": 5.85, "beta": 125.16}, "sites": [["Li", "4i", 0.3703, 0, 0.6167], ["Ga", "4e", 0.25, 0.25, 0], ["V", "2a", 0, 0, 0], ["V", "2c", 0, 0, 0.5], ["O", "4i", 0.2273, 0, 0.7455], ["O", "4i", 0.2378, 0, 0.2067], ["O", "8j", 0.0071, 0.2212, 0.7628]], "relaxed_in": "r²SCAN+U (U = 1 eV on V)", "starting_structure": "a calculated one from the Alexandria database"}, "ground_state": {"method": "r²SCAN+U", "program": "dft", "energy_above_hull_meV_per_atom": 74, "magnetic_order": "ferromagnetic", "kind_of_order_is_decided_in_this_method": false}, "notes_on_the_results": {"notes": ["By Löwdin's projections, Ga's p orbital along the axis of Vzz holds 0.45 electrons, and the two across it 0.44 each on average. These counts move charge from anions to cations, so they compare only between sites with like neighbours, and to about 0.03 electron. In our tests an imbalance of under 0.2 electron followed the gradient poorly.", "Where the asymmetry is near 1, Vzz's sign and axis say little.", "The remaining notes are on the crystal's structure and ground state.", "The magnetic order is undecided, since the lowest states are too close to rank with confidence.", "The gap depends on the order: in r²SCAN+U and on the same k-points, another state, with opposed spins and no net moment, has a gap that is 0.30 eV wider.", "The electrons with a U may settle in several states, and this is the lowest that a search found in this cell."]}, "run_times": {"this_property": ["r²SCAN+U single point with electric field gradients (14 atoms, 384 k-points, spin-polarised): 19 s on 16 vCPUs (Intel Xeon).", "r²SCAN+U single point (14 atoms, 384 k-points, spin-polarised): 41 s on 16 vCPUs (Intel Xeon).", "Together these used 16 vCPU-minutes."]}}